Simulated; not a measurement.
{"formula": "Na2H4Te2O7", "space_group": "P-1", "property": "elastic stiffness", "method": {"name": "r²SCAN, from the stresses under strains of about 1% with the atoms relaxed, at 0 K", "program": "dft", "known_error": "In our tests of r²SCAN on semiconductors and insulators without moments, the bulk modulus was typically 6% from the measured one (167 crystals), and the shear modulus 4%, mostly too high (57)."}, "notes": ["The constants are the independent ones, in Voigt's notation, with x along a and y in the plane of a and b.", "The first three moduli are a polycrystal's, as Hill's means of Reuss's and Voigt's bounds, and they give the sound speeds and the Debye temperature. The hydrostatic bulk modulus is a single crystal's, in the limit of zero pressure. The minimum conductivity is Cahill's estimate of what vibrations alone would carry in the same solid fully disordered, at high temperature, and isn't the crystal's.", "An elastically stable crystal can still have unstable vibrations.", "The values leave out spin–orbit coupling.", "The remaining notes are on the crystal's structure and ground state.", "The gap in r²SCAN is typically 20 to 30% too narrow, by our tests."], "structure": {"cell": {"a": 5.6, "b": 6.142, "c": 11.624, "alpha": 93.19, "beta": 92.28, "gamma": 102.51}, "sites": [["Na", "2i", 0.1022, 0.2777, 0.0498], ["Na", "2i", 0.395, 0.7184, 0.4332], ["H", "2i", 0.0896, 0.3932, 0.8089], ["H", "2i", 0.226, 0.4679, 0.6392], ["H", "2i", 0.3025, 0.5856, 0.8629], ["H", "2i", 0.4483, 0.6578, 0.687], ["Te", "2i", 0.0455, 0.9884, 0.637], ["Te", "2i", 0.4552, 0.9343, 0.1375], ["O", "2i", 0.0338, 0.7405, 0.3232], ["O", "2i", 0.1497, 0.484, 0.8814], ["O", "2i", 0.2293, 0.0513, 0.5025], ["O", "2i", 0.2656, 0.9977, 0.9489], ["O", "2i", 0.3686, 0.5762, 0.6153], ["O", "2i", 0.3804, 0.1053, 0.7181], ["O", "2i", 0.4176, 0.2218, 0.1773]], "relaxed_in": "r²SCAN", "starting_structure": "a measured one from the Crystallography Open Database"}, "values": {"bulk_modulus_GPa": 22.3, "shear_modulus_GPa": 15.5, "young_modulus_GPa": 37.7, "poisson_ratio": 0.22, "elastically_stable": true, "elastic_constants_GPa": {"C11": 54.8, "C12": 14.3, "C13": 13.4, "C22": 28.4, "C23": 9.2, "C33": 61.7, "C44": 13.3, "C55": 20.5, "C66": 14.6, "C14": -6.2, "C15": 3.1, "C16": -3.5, "C24": 1.6, "C25": 4.8, "C26": -0.6, "C34": -5.2, "C35": 7.1, "C36": -1.6, "C45": -2.6, "C46": 2.4, "C56": -0.9}, "density_g_per_cm3": 3.56, "hydrostatic_bulk_modulus_GPa": 20.2, "bulk_modulus_bounds_GPa": [20.2, 24.3], "shear_modulus_bounds_GPa": [14.1, 16.9], "universal_anisotropy_index": 1.2, "bulk_over_shear_modulus": 1.44, "young_moduli_along_x_y_z_GPa": [43.0, 22.3, 54.5], "linear_compressibilities_along_x_y_z_per_TPa": [9.05, 28.8, 11.6], "longitudinal_sound_speed_km_per_s": 3.47, "transverse_sound_speed_km_per_s": 2.09, "mean_sound_speed_km_per_s": 2.31, "debye_temperature_K": 292, "minimum_lattice_thermal_conductivity_W_per_m_K": 0.77}, "ground_state": {"method": "r²SCAN", "program": "dft", "energy_above_hull_meV_per_atom": 0, "magnetic_order": "none"}, "run_times": {"this_property": ["r²SCAN relaxation in a fixed cell for the elastic constants, 13 runs (30 atoms, 50 k-points): from 18 s (5 steps) to 43 s (9 steps) on 16 vCPUs (AMD EPYC), summing to 6.9 min."]}}